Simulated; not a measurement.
{"material": "amorphous SiO₂/largely crystalline HfO₂ with an oxide layer of 75% In and 25% Mg", "family": "dipole layers between amorphous silica and largely crystalline hafnia", "design": {"dopant": "Mg", "codopant": "In", "share": 75}, "added_cations_1e14_per_cm2": {"In": 5.44, "Mg": 1.81}, "method": "Learned potentials made this structure. NEP89 quenched the two films, and PET-MAD relaxed them, and then, with every mass set to 25 u, melted the middle of the stack at 5000 K, held it at 3200 K for 4.5 ps, cooled it to 1400 K in 9 ps and then to 100 K, and relaxed it. r²SCAN at 500 eV (PAW, Γ point, dipole correction) then relaxed it for up to 12 steps, towards 0.12 eV/Å. Atoms tagged 0 stayed where the potentials put them, and those tagged 2 moved as one body. The undoped stacks' and crystalline oxides' values were calculated beforehand in the DFT code, with the same PAW files. A threshold shift is the vacuum step of a blank, which is the same stack with a layer of HfO₂, less this stack's.", "check_against_measurements": "This method missed its check: for six elements, differences between mean shifts were 0.32 V off, where 0.25 was allowed and predicting no change gives 0.44. That supports a large change's direction, and not its size. The other quantities are unchecked. No measured shift was compared for In.", "limits": "There is no silicon channel, gate metal or fixed charge, and the layer was put at the interface by hand. The potentials have no explicit long-range electrostatics. PET-MAD's energies favour large dipoles more than r²SCAN's do, so it probably exaggerates differences between layers. The slab's free faces can set its gap. The melt's height is fixed by an assumed volume for each oxide, which the added thickness mostly repeats.", "note": "This is one small glass. Its step scatters from glass to glass by 0.6 to 1.2 V, depending on the layer, so only the mean of many is a prediction. A state's shares are as the DFT code divides it among the atoms, and another division would give other shares.", "zero_of_the_shifts": "The blank only adds HfO₂ to HfO₂, which should shift nothing, yet its vacuum step lies 0.26 ± 0.05 V from that of the stack with no layer, for an unknown cause. So the zero of these shifts is unsure by about that much, and those from the blank were mostly more negative than the measured ones.", "threshold_shift_of_all_cells_V": {"mean": -0.276, "standard_error": 0.065, "cells": 128, "mean_from_the_stack_with_no_layer": -0.012}, "r2SCAN": {"vacuum_step_hafnia_less_silica_eV": 0.07, "slab_gap_eV": 2.017, "highest_filled_state_shares": {"O": 0.96, "Si": 0.0, "Hf": 0.04, "In": 0.0, "Mg": 0.0}, "lowest_empty_state_shares": {"O": 0.57, "Si": 0.03, "Hf": 0.05, "In": 0.34, "Mg": 0.01}, "threshold_shift_V": -1.124, "largest_force_left_eV_per_angstrom": 0.204, "dopants": {"In": {"effective_coordination_number": 4.55, "oxygen_bond_angstrom": 2.123, "share_of_its_oxygens_on_Si": 0.48, "share_of_its_oxygens_on_Hf": 0.57}, "Mg": {"effective_coordination_number": 3.93, "oxygen_bond_angstrom": 1.957, "share_of_its_oxygens_on_Si": 0.62, "share_of_its_oxygens_on_Hf": 0.25}}, "Si_O_Si_bridges": 41, "oxygens_on_one_Si": 14, "O_O_bonds": 0}, "structure_from_the_learned_potentials": {"cell_angstrom": [10.5, 10.5, 29.0], "elements": "O Si O O O Si Si Si Si O O Si O O Si O O Si O O O Si O O O O O Si Si Si O O O O O Si O Si O Si O O O Si Si O O O Si Si O O Si O Si O O O O O O Si O O Si O O O O O O Si Hf O O Hf O Hf O Hf O O Hf O Hf O O O O O Hf Hf Hf O O Hf O O O Hf O Hf O Hf O O O O Hf Hf Hf Hf O Hf O O O Hf O O O O O Hf O Hf O O O O Hf O O O O Hf O O O O O Hf O O In O In In O O In Mg O Mg O O In O O O O O In", "tags": "0001011010000111101011011110001101000101110000011001111010000110010101112222112111222211111122212211222211112211122221122121221111122111212222111111111111111111111", "positions_angstrom": [[9.705, 2.914, 5.408], [5.353, 4.503, 6.819], [2.316, 9.972, 5.933], [5.116, 4.338, 10.671], [0.91, 6.389, 7.748], [10.328, 6.989, 13.606], [4.198, 8.356, 13.254], [0.956, 6.766, 6.149], [1.459, 4.432, 13.157], [6.154, 0.969, 8.014], [7.594, 1.298, 5.846], [10.492, 2.656, 8.558], [0.578, 3.699, 7.463], [7.17, 9.299, 9.208], [5.831, 0.044, 11.809], [1.694, 7.094, 10.297], [1.448, 9.727, 10.541], [9.18, 1.547, 6.184], [7.466, 0.004, 11.546], [6.654, 5.392, 6.439], [4.186, 2.176, 9.315], [1.57, 8.334, 11.379], [1.204, 1.643, 8.936], [4.443, 6.757, 13.353], [10.284, 7.79, 15.023], [9.682, 5.678, 16.641], [8.952, 6.175, 13.598], [7.882, 5.614, 7.445], [3.874, 9.891, 6.469], [2.011, 6.292, 8.934], [0.326, 7.939, 12.37], [6.335, 6.6, 9.969], [5.508, 2.968, 6.302], [0.311, 4.301, 12.041], [10.183, 0.298, 5.835], [0.75, 9.684, 6.398], [4.953, 0.424, 5.766], [7.437, 7.699, 9.501], [9.308, 1.839, 7.783], [4.052, 3.795, 9.476], [9.609, 0.069, 9.932], [7.556, 4.706, 11.254], [0.666, 5.363, 5.326], [6.073, 1.426, 6.448], [3.725, 6.947, 6.632], [9.153, 5.271, 6.6], [5.13, 4.514, 8.44], [2.641, 4.701, 9.379], [10.196, 2.81, 11.667], [10.303, 4.247, 6.141], [4.221, 5.457, 6.174], [9.938, 3.022, 10.049], [0.678, 0.085, 9.385], [5.709, 4.294, 13.875], [6.646, 4.955, 9.995], [3.804, 10.355, 8.033], [8.855, 2.614, 12.593], [2.442, 7.147, 5.696], [4.506, 8.368, 6.394], [0.769, 9.697, 8.031], [0.193, 8.203, 5.932], [7.166, 3.601, 16.318], [7.803, 3.44, 17.81], [7.91, 7.113, 8.095], [4.909, 0.551, 8.983], [2.951, 4.214, 12.752], [7.689, 4.542, 8.666], [5.087, 10.338, 10.371], [3.37, 6.848, 8.228], [2.875, 8.543, 12.334], [8.579, 8.111, 10.636], [8.295, 9.738, 10.366], [1.03, 6.685, 23.235], [1.021, 2.683, 21.667], [1.029, 5.208, 21.852], [4.528, 1.431, 23.248], [6.746, 8.437, 17.641], [6.279, 5.088, 18.66], [2.779, 5.534, 23.668], [0.959, 8.678, 19.196], [4.839, 0.049, 16.994], [8.013, 6.258, 18.598], [6.277, 4.094, 22.141], [6.28, 0.282, 23.674], [1.026, 1.428, 23.247], [8.025, 10.461, 21.853], [6.167, 9.205, 20.034], [2.518, 1.668, 18.429], [2.77, 9.159, 19.973], [3.549, 8.239, 17.585], [6.204, 9.497, 15.765], [4.513, 8.358, 19.357], [8.028, 6.684, 23.238], [4.524, 7.932, 21.66], [1.028, 10.463, 21.846], [1.205, 2.708, 19.431], [2.776, 2.724, 23.622], [8.023, 2.684, 21.662], [5.822, 2.7, 16.197], [7.946, 9.28, 19.096], [6.28, 7.974, 23.615], [8.027, 1.432, 23.246], [4.529, 10.459, 21.859], [2.778, 4.092, 22.146], [9.483, 8.343, 17.729], [1.086, 3.508, 14.498], [9.789, 9.307, 20.029], [1.133, 5.94, 13.864], [6.277, 9.346, 22.143], [9.777, 9.348, 22.132], [8.121, 7.225, 16.5], [3.043, 9.763, 16.358], [2.579, 4.199, 19.998], [4.528, 6.679, 23.243], [2.771, 7.977, 23.613], [9.77, 2.728, 23.624], [8.023, 7.934, 21.653], [3.011, 5.332, 18.444], [1.107, 4.257, 17.902], [9.779, 5.539, 23.666], [4.527, 5.208, 21.852], [9.956, 0.836, 15.105], [9.778, 7.979, 23.603], [8.259, 2.381, 19.537], [4.524, 2.68, 21.662], [2.776, 9.345, 22.138], [8.226, 9.202, 15.719], [4.726, 6.364, 19.172], [1.158, 6.702, 18.876], [6.405, 7.449, 15.32], [9.958, 5.595, 18.624], [9.779, 0.284, 23.663], [6.278, 5.532, 23.666], [1.234, 9.681, 17.47], [6.645, 0.595, 14.655], [10.275, 9.559, 15.957], [2.773, 0.282, 23.666], [6.604, 3.816, 20.029], [8.027, 5.211, 21.85], [1.03, 7.933, 21.649], [6.275, 2.725, 23.617], [9.776, 4.096, 22.147], [3.088, 5.543, 16.32], [9.749, 4.093, 19.916], [1.324, 1.379, 14.19], [4.543, 4.077, 18.067], [5.122, 2.114, 14.259], [4.166, 2.106, 17.331], [7.619, 0.656, 18.806], [5.292, 1.436, 12.368], [4.962, 5.889, 15.228], [8.386, 1.492, 14.2], [5.443, 9.177, 12.612], [4.596, 5.023, 12.402], [8.113, 3.338, 15.064], [6.665, 5.201, 16.511], [1.047, 5.048, 15.89], [1.6, 9.895, 14.933], [4.208, 8.972, 14.812], [0.769, 1.699, 12.192], [3.307, 1.524, 15.305], [10.066, 1.644, 19.253], [7.9, 4.442, 13.205]]}, "structure_after_r2SCAN": {"cell_angstrom": [10.5, 10.5, 29.0], "elements": "O Si O O O Si Si Si Si O O Si O O Si O O Si O O O Si O O O O O Si Si Si O O O O O Si O Si O Si O O O Si Si O O O Si Si O O Si O Si O O O O O O Si O O Si O O O O O O Si Hf O O Hf O Hf O Hf O O Hf O Hf O O O O O Hf Hf Hf O O Hf O O O Hf O Hf O Hf O O O O Hf Hf Hf Hf O Hf O O O Hf O O O O O Hf O Hf O O O O Hf O O O O Hf O O O O O Hf O O In O In In O O In Mg O Mg O O In O O O O O In", "tags": "0001011010000111101011011110001101000101110000011001111010000110010101112222112111222211111122212211222211112211122221122121221111122111212222111111111111111111111", "positions_angstrom": [[9.705, 2.914, 5.408], [5.353, 4.503, 6.819], [2.316, 9.972, 5.933], [5.246, 4.302, 10.656], [0.91, 6.389, 7.748], [10.544, 7.212, 13.53], [4.396, 8.389, 13.223], [0.956, 6.766, 6.149], [1.593, 4.628, 12.884], [6.154, 0.969, 8.014], [7.594, 1.298, 5.846], [10.492, 2.656, 8.558], [0.578, 3.699, 7.463], [7.24, 9.338, 9.153], [5.892, 0.101, 11.774], [1.734, 7.13, 10.283], [1.638, 9.794, 10.485], [9.18, 1.547, 6.184], [7.517, 0.106, 11.464], [6.654, 5.392, 6.439], [4.192, 2.177, 9.334], [1.739, 8.407, 11.327], [1.204, 1.643, 8.936], [4.718, 6.812, 13.325], [10.678, 8.046, 14.907], [10.223, 5.938, 16.336], [9.099, 6.49, 13.753], [7.882, 5.614, 7.445], [3.874, 9.891, 6.469], [2.011, 6.292, 8.934], [0.419, 8.147, 12.26], [6.298, 6.643, 9.914], [5.508, 2.968, 6.302], [0.206, 4.419, 12.078], [10.183, 0.298, 5.835], [0.75, 9.684, 6.398], [4.953, 0.424, 5.766], [7.432, 7.733, 9.487], [9.308, 1.839, 7.783], [4.083, 3.803, 9.501], [9.699, 0.038, 9.976], [7.644, 4.961, 11.258], [0.666, 5.363, 5.326], [6.073, 1.426, 6.448], [3.725, 6.947, 6.632], [9.153, 5.271, 6.6], [5.13, 4.514, 8.44], [2.662, 4.703, 9.355], [10.258, 2.884, 11.592], [10.303, 4.247, 6.141], [4.221, 5.457, 6.174], [9.986, 3.147, 9.999], [0.744, 0.088, 9.38], [5.885, 4.336, 13.808], [6.69, 5.01, 9.995], [3.804, 10.355, 8.033], [8.884, 2.62, 12.395], [2.442, 7.147, 5.696], [4.506, 8.368, 6.394], [0.769, 9.697, 8.031], [0.193, 8.203, 5.932], [7.77, 3.78, 16.192], [8.61, 3.744, 17.551], [7.91, 7.113, 8.095], [4.909, 0.551, 8.983], [2.971, 4.521, 12.183], [7.689, 4.542, 8.666], [5.118, 10.334, 10.358], [3.37, 6.848, 8.228], [3.046, 8.515, 12.294], [8.543, 8.126, 10.662], [8.333, 9.755, 10.347], [1.814, 7.457, 22.922], [1.806, 3.455, 21.354], [1.814, 5.98, 21.538], [5.312, 2.203, 22.935], [7.138, 8.962, 17.507], [6.762, 5.609, 18.333], [3.564, 6.306, 23.354], [1.852, 9.19, 19.089], [5.168, 0.108, 17.106], [8.497, 6.676, 18.14], [7.061, 4.866, 21.828], [7.064, 1.054, 23.361], [1.81, 2.2, 22.934], [8.81, 11.233, 21.54], [6.903, 9.926, 19.771], [3.166, 2.22, 18.438], [3.615, 9.928, 19.673], [3.639, 8.452, 17.564], [6.585, 9.623, 15.654], [5.329, 9.11, 18.869], [8.812, 7.456, 22.925], [5.309, 8.704, 21.347], [1.812, 11.235, 21.533], [1.9, 3.457, 19.246], [3.561, 3.496, 23.309], [8.807, 3.456, 21.349], [6.453, 2.806, 16.233], [8.681, 9.691, 18.875], [7.064, 8.746, 23.302], [8.811, 2.204, 22.933], [5.313, 11.231, 21.546], [3.562, 4.864, 21.833], [9.856, 8.63, 17.395], [1.594, 3.708, 14.272], [10.572, 9.856, 19.687], [1.296, 6.11, 13.618], [7.062, 10.118, 21.83], [10.561, 10.12, 21.819], [8.685, 7.396, 16.036], [3.372, 10.067, 16.204], [3.325, 4.992, 19.674], [5.313, 7.451, 22.93], [3.556, 8.749, 23.3], [10.554, 3.5, 23.311], [8.808, 8.706, 21.34], [3.545, 6.221, 18.1], [1.707, 4.841, 17.676], [10.563, 6.311, 23.352], [5.311, 5.98, 21.539], [10.286, 1.119, 14.956], [10.562, 8.751, 23.29], [8.996, 2.839, 19.312], [5.309, 3.452, 21.349], [3.561, 10.117, 21.825], [8.59, 9.398, 15.347], [5.407, 7.045, 18.802], [1.642, 7.236, 18.727], [6.723, 7.62, 15.266], [10.487, 6.165, 18.312], [10.563, 1.056, 23.35], [7.062, 6.304, 23.353], [1.609, 10.155, 17.267], [6.918, 0.755, 14.522], [10.636, 9.863, 15.804], [3.557, 1.054, 23.353], [7.251, 4.416, 19.702], [8.812, 5.983, 21.537], [1.814, 8.705, 21.336], [7.059, 3.497, 23.304], [10.56, 4.868, 21.834], [3.435, 6.118, 15.992], [10.439, 4.75, 19.66], [1.643, 1.605, 14.034], [5.037, 4.771, 17.512], [5.489, 2.258, 14.238], [4.742, 2.512, 17.309], [8.527, 1.068, 18.481], [5.271, 1.433, 12.379], [5.395, 5.969, 15.185], [8.651, 1.565, 14.056], [5.625, 9.196, 12.543], [4.748, 5.107, 12.362], [8.542, 3.46, 14.826], [7.296, 5.376, 16.183], [1.572, 5.268, 15.658], [1.946, 10.161, 14.715], [4.452, 9.074, 14.747], [0.941, 1.892, 12.07], [3.73, 1.684, 15.365], [10.826, 2.269, 19.185], [8.236, 4.611, 13.111]]}, "run_times": ["melt and quench of 2 cells with the learned potential PET-MAD, 64 runs (163 atoms): 2,043 to 5,865 s each on 4 vCPUs (AMD EPYC, Intel Xeon).", "r²SCAN relaxation, 128 runs (163 atoms): 87 to 713 s each on 16 vCPUs (AMD EPYC, Intel Xeon).", "HSE06 single point, 4 runs (163 atoms): 634 to 851 s each on 16 vCPUs (AMD EPYC, Intel Xeon)."]}